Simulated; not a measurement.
{"property": "core-level binding energies and their shifts (XPS)", "surface": "hydroxylated monoclinic HfO₂(-111), with 2.3 terminal OH and 2.3 bridging OH per nm²", "species": "HCOOH (formic acid), after a reaction on the surface. It is split into CHO2 (bonded to the surface's Hf) and H (bonded to the surface's O). Within the adsorbate 1 O–H bond opened. Within the slab 1 Hf–O bond opened and 1 Hf–O bond formed.", "structure_from": "r²SCAN+rVV10 in our DFT code relaxed it, after a search with a learned potential. That search was for the whole adsorbate and met this product on the way, so other products may lie lower, and the barrier to it wasn't calculated. In that functional it lies at -2.49 eV from the clean slab and the free adsorbate.", "series": ["Core levels of the products of the adsorption of the carboxylic acids, RCOOH, on hydroxylated monoclinic HfO₂(-111), with 2.3 terminal OH and 2.3 bridging OH per nm², changing the group R", "Core levels of the products of the adsorption of HCOOH on hydroxylated crystalline oxides, changing the oxide", "Core levels of the products of the adsorption of HCOOH on hydroxylated HfO₂, changing its form and face", "Core levels of the products of the adsorption of HCOOH on the metals, nitrides and oxides that meet in selective deposition, changing the surface", "Core levels of the products of the adsorption of HCOOH on monoclinic HfO₂(-111), changing how the surface is ended"], "slab": "The slab was cut from the bulk crystal, with 3 trilayers, of which the lowest is held. Water was split on it, at places that were sought with the learned potential PET-MAD and ranked in r²SCAN+rVV10. Its back has the same ending, which is held too. Here its cell has 14 H, 80 O, 36 Hf and C in all, on 1.31 nm², which makes 0.76 of the added species per nm². A terminal OH can lean over to bridge two Hf at almost no change of energy, so an adsorbate can move it. On the like face of ZrO₂ every OH is bridging.", "definition": "A binding energy is the energy that takes one electron out of that atom's core shell, with the other electrons relaxed and the nuclei held, as in the main line of an X-ray photoelectron spectrum (XPS). It counts from the clean face's vacuum level, with the substrate's own lines held where they are on the clean face, as spectra are aligned in practice. A measured spectrum counts from the sample's Fermi level, and so lies several eV lower, so it's the distances between the lines here, the substrate's included, that compare with one. A shift is this line less the other, so that a positive one is a higher binding energy. Its initial-state part is the change in the depth of the shell's Kohn–Sham level without a hole, and its final-state part is the rest, which is negative where the hole is better screened. Satellites, multiplets and vibrations are left out.", "method": "Plane-wave PAW DFT in VASP 6.6.1, in r²SCAN, HSE06 and PBEsol, all on that one structure, with a cutoff of 450 eV, real-space projectors, Gaussian smearing of 0.05 eV, the Γ point, and the Coulomb kernel cut off across the vacuum. The PAW files are H, O, Hf_sv_GW and C. Each energy is the difference of two self-consistent total energies, with and without the hole (ΔSCF). The hole is spherical and has no spin, and the rest of the core is frozen. The runs have no spin. The electron leaves the slab. Our own classical correction turns the thin slab, with a hole in every cell, into a thick solid with one hole. It treats the hole as a charge in a layered dielectric (after Komsa and Pasquarello, Phys. Rev. Lett. 110, 095505, 2013), whose permittivity is the slab's own answer to a field in r²SCAN. With a hole the bands' fillings are held, with few or no empty bands, so VASP's warnings of too few bands and of their order are expected. The energy is minimised until a step gains under 3 meV, or for at most 16 steps (twice, if those still gain over 30), in PBEsol from the ground state's orbitals, and then in each other functional from the last one's. That aims at the state which grows out of the ground state, though where the hole pulls an empty level down, electrons can drift into it. Charges are Bader's, from critic2, and count the hole's own. They're only a rough guide to a shift, since a hole makes its atom's basin swell, and the border between two atoms of one element moves easily. So a species' gain of Bader electrons overstates what the hole draws from the slab, most of all where its atom is bonded to the surface. A bond here is a distance within about 0.4 Å of the sum of two covalent radii.", "scale": "The calculation gives only differences, so each functional is made to match one measured line of each element, which no shift depends on: O 1s at 539.9 eV in H2O gas (as given by Ozaki et al., 2016); C 1s at 290.84 eV in CH4 gas (as given by Wang and Chong, 2025); Hf 4f7/2 at 14.2 eV from the Fermi level in hafnium (as given by the X-Ray Data Booklet), with HSE06 made to match r²SCAN on HfCl4 gas instead. ", "known_errors": "Our lab check was on OH, water and small molecules on oxides, half of them on TiO₂. r²SCAN missed 14 measured shifts between two lines of one element in one sample by 0.30 eV on average, or 11% of their mean size (HSE06 by 0.31 eV and PBEsol by 0.29 eV), and by 1.1 at most, and had the right sign in 14 of the 14 of 0.2 eV or more. It missed 4 distances between lines of unlike elements by 0.34 eV on average, or 0.16% (HSE06 by 0.26 eV and PBEsol by 0.53 eV), and by 0.5 at most. That met our own marks. It had no case like this one, with such a species on this sort of substrate, so these values' errors may be larger. A transition metal's own line in a compound is less sure: r²SCAN missed 6 measured shifts of Ti, Cr, Fe and Co between gases by 0.45 eV on average, or 18% (HSE06 by 0.30 eV). The scale of Hf is set in a metallic crystal, and carries over to other materials less well. On such scales r²SCAN's binding energies of gases were off from measurements by -0.1 to +0.1 eV for Sn, -1.2 to -0.3 eV for Ti, -1.1 to -0.3 eV for Cr, +0.3 to +0.4 eV for Fe and +0.2 to +0.9 eV for Co (at most 0.3%), and no other element was tested. A distance between such a line and another element's has that error too, and shifts between like compounds should be surer. On the molecules by which we chose the PAW files, r²SCAN's shifts differed on average from those of all-electron PySCF, whose whole core relaxes, by 0.03 eV for O (2%; 8 molecules; 0.05 eV in the final-state part alone), 0.05 eV for C (1%; 10 molecules; 0.03 eV in the final-state part alone) and 0.04 eV for Hf (2%; 3 molecules; 0.25 eV in the final-state part alone). In tests on a few insulators and semiconductors, a line moved by 0.03 eV on average and 0.16 at most with the holes twice as far apart, at the same coverage (21 holes, in PBEsol); by 0.03 eV on average and 0.10 at most with a thicker slab (9 holes, in PBEsol); by 0.01 eV on average and 0.08 at most with a finer k-mesh (15 holes, in PBEsol); by 0.03 eV on average and 0.13 at most with a cutoff of 600 eV and exact projectors (9 holes, in r²SCAN). Between our thin slabs of one compound, the distance of the substrate's own lines from each other varies by up to about 0.4 eV (0.7 in SrTiO₃). No shift of a surface species from a free molecule was checked against measurements, and such a one also has the error of the face's vacuum level. The lines are for this coverage, and include the field of the species in the other cells. In three PBEsol tests outside metals, a quarter of the coverage moved a line by 0.14 to 0.37 eV, or 14 to 27% of the species' change to the vacuum level. A line also depends on its structure: bonds 0.02 Å shorter moved one molecule's Hf 4f by 0.22 eV.", "substrate": {"about": "Its own lines are of a hole on one atom near the clean slab's middle, which is only 5 Å under its outermost atoms, moved by their initial-state shifts to the mean of that element's atoms there.", "binding_energy_eV": {"Hf 4f7/2": {"r²SCAN": 21.33, "HSE06": 21.31, "PBEsol": 20.97}, "O 1s": {"r²SCAN": 535.2, "HSE06": 535.2, "PBEsol": 535.35}}, "standard_deviation_of_those_atoms'_levels_in_r²SCAN_eV": {"Hf": 0.05, "O": 0.21}, "electronic_permittivity_in_the_slab's_middle_in_r²SCAN": 4.5, "change_of_the_vacuum_level_from_the_clean_face's_in_r²SCAN_eV": -0.41}, "lines": [{"line": "O 1s", "atom": "O1", "which_is": "O in CHO2, bonded to C, and to Hf of the surface", "atoms_like_it_with_itself": 2, "bond_lengths_ang": {"C": [1.25], "surface Hf": [2.22]}, "height_over_the_clean_face's_outermost_heavy_atom_ang": 0.3, "binding_energy_eV": {"r²SCAN": 537.49, "HSE06": 537.46, "PBEsol": 537.5}, "shifts": [{"from": "the substrate's own line", "eV": {"r²SCAN": 2.28, "HSE06": 2.27, "PBEsol": 2.15}, "initial-state_part_in_r²SCAN_eV": 1.08, "final-state_part_in_r²SCAN_eV": 1.2}, {"from": "free HCOOH's O bonded to C", "eV": {"r²SCAN": -1.39, "HSE06": -1.41, "PBEsol": -1.46}, "initial-state_part_in_r²SCAN_eV": 0.61, "final-state_part_in_r²SCAN_eV": -2.0}], "in_r²SCAN": {"bader_charge_without_and_with_the_hole_e": [-1.24, -0.71], "species'_gain_of_bader_electrons_with_the_hole": 0.2, "correction_for_the_hole's_images_already_included_eV": 2.52}}, {"line": "C 1s", "atom": "C2", "which_is": "C in CHO2, bonded to H and 2 O", "atoms_like_it_with_itself": 1, "bond_lengths_ang": {"H": [1.1], "O": [1.25, 1.27]}, "height_over_the_clean_face's_outermost_heavy_atom_ang": 0.8, "doubt": "Its energy was slow to settle, probably as electrons drifted into a level that the hole pulls down. So every functional's value may include some or all of that transfer, and a measured line may be split, or lie higher. ", "binding_energy_eV": {"r²SCAN": 293.92, "HSE06": 294.25, "PBEsol": 293.68}, "shifts": [{"from": "free HCOOH's C bonded to H and 2 O", "eV": {"r²SCAN": -1.8, "HSE06": -1.66, "PBEsol": -1.91}, "initial-state_part_in_r²SCAN_eV": 0.37, "final-state_part_in_r²SCAN_eV": -2.17}], "in_r²SCAN": {"bader_charge_without_and_with_the_hole_e": [1.67, 0.52], "species'_gain_of_bader_electrons_with_the_hole": 0.33, "correction_for_the_hole's_images_already_included_eV": 2.52}}, {"line": "Hf 4f7/2", "atom": "Hf3", "which_is": "surface Hf bonded to 6 O, and to O of the species", "atoms_like_it_with_itself": 2, "bond_lengths_ang": {"O": [2.07, 2.1, 2.15, 2.15, 2.18, 2.26], "species O": [2.22]}, "height_over_the_clean_face's_outermost_heavy_atom_ang": -1.8, "binding_energy_eV": {"r²SCAN": 21.49, "HSE06": 21.48, "PBEsol": 21.12}, "shifts": [{"from": "the substrate's own line", "eV": {"r²SCAN": 0.16, "HSE06": 0.17, "PBEsol": 0.15}, "initial-state_part_in_r²SCAN_eV": 0.07, "final-state_part_in_r²SCAN_eV": 0.09}], "in_r²SCAN": {"bader_charge_without_and_with_the_hole_e": [2.67, 2.81], "correction_for_the_hole's_images_already_included_eV": 2.26}}, {"line": "O 1s", "atom": "O4", "which_is": "surface O bonded to 2 H and Hf", "atoms_like_it_with_itself": 1, "bond_lengths_ang": {"H": [0.97, 1.01], "Hf": [2.28]}, "hydrogen_bonds": ["donated to O, 1.65 Å from the H"], "height_over_the_clean_face's_outermost_heavy_atom_ang": 0.4, "binding_energy_eV": {"r²SCAN": 538.46, "HSE06": 538.48, "PBEsol": 538.36}, "shifts": [{"from": "the substrate's own line", "eV": {"r²SCAN": 3.26, "HSE06": 3.28, "PBEsol": 3.02}, "initial-state_part_in_r²SCAN_eV": 1.32, "final-state_part_in_r²SCAN_eV": 1.94}], "in_r²SCAN": {"bader_charge_without_and_with_the_hole_e": [-1.33, -0.88], "correction_for_the_hole's_images_already_included_eV": 2.51}}, {"line": "Hf 4f7/2", "atom": "Hf5", "which_is": "surface Hf bonded to 7 O", "atoms_like_it_with_itself": 1, "bond_lengths_ang": {"O": "2.06 to 2.28"}, "height_over_the_clean_face's_outermost_heavy_atom_ang": -1.8, "binding_energy_eV": {"r²SCAN": 21.51, "HSE06": 21.51, "PBEsol": 21.15}, "shifts": [{"from": "the substrate's own line", "eV": {"r²SCAN": 0.19, "HSE06": 0.2, "PBEsol": 0.18}, "initial-state_part_in_r²SCAN_eV": 0.08, "final-state_part_in_r²SCAN_eV": 0.11}], "in_r²SCAN": {"bader_charge_without_and_with_the_hole_e": [2.67, 2.81], "correction_for_the_hole's_images_already_included_eV": 2.25}}], "agreement_of_the_functionals": {"shifts_whose_sign_they_agree_on": 6, "shifts_whose_sign_they_disagree_on": 0, "their_mean_span": "0.13 eV, or 8% of the shifts' mean size"}, "clean_face's_top_atoms'_binding_energies_in_r²SCAN_eV": ["O bonded to H and Hf, 0.0 Å deep: 535.96", "Hf bonded to 7 O, 1.9 Å deep: 21.28", "Hf bonded to 7 O, 2.2 Å deep: 21.59", "O bonded to H and 2 Hf, 0.6 Å deep: 536.22", "O bonded to 3 Hf, 1.3 Å deep: 534.75", "O bonded to 3 Hf, 1.2 Å deep: 535.15", "Hf bonded to 6 O, 1.9 Å deep: 21.52", "O bonded to 4 Hf, 2.8 Å deep: 535.51", "O bonded to 3 Hf, 2.0 Å deep: 534.75", "O bonded to 3 Hf, 1.7 Å deep: 535.11", "O bonded to 3 Hf, 3.2 Å deep: 535.19"], "structure": {"about": "In Å, with z along the outward normal. The atoms with lines are numbered, and the rest of the species and the slab's nearest atoms follow.", "cell_ang": [[11.87, 0.0, 0.0], [-4.945, 11.033, 0.0], [0.0, 0.0, 23.0]], "atoms": ["O1 0.00 0.00 0.00", "C2 1.10 -0.38 0.46", "Hf3 -0.71 0.15 -2.09", "O4 5.52 -3.55 0.07", "Hf5 4.87 -3.53 -2.11", "O 2.09 -0.84 -0.17", "H 1.22 -0.31 1.55", "H 5.83 -2.65 0.25", "H 6.35 -4.12 0.12", "O 4.92 -3.80 -4.15", "O -0.68 -0.14 -4.14", "O 1.29 0.75 -2.30", "O 6.90 -2.95 -2.20", "O 3.62 -5.14 -1.46", "O 6.01 -5.34 -2.20", "O -1.14 2.21 -1.64", "O -1.97 -1.48 -1.47", "O 4.39 -1.47 -1.62", "O 0.44 -1.71 -2.19", "Hf 2.39 -1.08 -2.32", "O 2.81 -3.09 -2.89", "O -2.77 0.58 -2.91", "O 7.66 -5.05 -0.24", "H 1.32 -3.58 -0.32", "H -2.66 1.83 0.22", "H 8.46 -5.05 0.31", "Hf 7.99 -4.79 -2.28", "Hf 1.88 -5.09 -2.55", "Hf 3.18 -2.97 -5.02", "Hf -3.73 -1.38 -2.55", "Hf 4.74 -6.94 -2.01"]}, "run_times": ["the ground state of a slab in VASP, in PBEsol and then r²SCAN and then HSE06, with its answer to a field (131 atoms): 3,845 s on 16 vCPUs (Intel Xeon).", "a core hole of a slab in VASP, in PBEsol and then r²SCAN and then HSE06, 5 runs (131 atoms): 1,718 to 3,136 s each on 16 vCPUs (AMD EPYC)."]}